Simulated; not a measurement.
{"formula": "NdCoO3", "space_group": "Pnma", "property": "lattice thermal conductivity", "of": {"temperature_K": 300}, "method": {"name": "the phonons' Boltzmann equation with three-phonon, four-phonon and isotope scattering, and wave-like tunnelling between branches, on forces from r²SCAN+U", "program": "Our DFT code, phono3py 4.13 and FourPhonon 1.3, with our own scripts for the force constants", "known_error": "In our test of r²SCAN near 300 K on 44 crystals that are bonded in three dimensions, it lay typically 13% above single crystals' measured values and 50% above polycrystals', and one in ten was off by a factor of 2."}, "notes": ["The crystal is taken as perfectly ordered, and any mixing of its elements on one kind of site, as in a solid solution, would usually lower the conductivity, and greatly if their masses differ widely.", "The conductivity is a mean over directions, for the perfect lattice as it is at 0 K, whether or not that survives to this temperature.", "The force constants were fitted to the forces in 70 randomly displaced supercells, with Born charges found by perturbation theory in our DFT code with r²SCAN+U.", "The strongest bonds set the cubic forces' share, which says little of a loosely held atom.", "The carriers' medians are weighted by the heat that each mode carries, and that of the free path needn't be the product of the other two. These medians follow whichever modes still carry the heat, so more scattering can raise them.", "Branches are counted from the lowest at each wavevector.", "The phonons' mesh has 405 wavevectors, and a listed mode's share of the heat is that of all its equivalent wavevectors together. The modes nearest Γ also stand for the longer waves that the mesh misses, so their shares, and those of the lowest frequencies, depend on the mesh.", "Tunnelling between branches is in the conductivity, and is left out of the shares of the heat and of the medians.", "The 4f levels of Nd, which scatter phonons and hold heat in a real crystal, are left out.", "An element's sites are numbered in the order in which the structure lists them.", "Wavevectors q are in the reciprocal axes of the conventional cell.", "Our tests of these vibrations against measurement had no crystal with a partly filled 4f shell in the core.", "The remaining notes are on the crystal's structure and ground state.", "A real form can lie above another if it is made at high pressure or temperature. DFT can also misrank two forms, as r²SCAN puts rutile above anatase, and hcp Co above bcc.", "Nd is calculated as trivalent, with its 4f electrons held in the core, so their moment and levels are left out. Its PAW file is pslibrary's, regenerated with an added f projector that was set by agreement with VASP.", "In a compound of low-spin Fe, Co or Ni without moments, the gap in r²SCAN+U can be too wide as well as too narrow."], "caution": "The crystal's structure or ground state is in some doubt; see the notes after the results.", "structure": {"cell": {"a": 5.334, "b": 7.549, "c": 5.354}, "sites": [["Nd", "4c", 0.0349, 0.25, 0.4929], ["Co", "4a", 0, 0, 0], ["O", "4c", 0.4924, 0.25, 0.5703], ["O", "8d", 0.2185, 0.5379, 0.7187]], "relaxed_in": "r²SCAN+U (U = 2.3 eV on Co)", "starting_structure": "a calculated one from the Materials Project"}, "values": {"conductivity_W_per_m_K": 6.5, "conductivity_by_axis_W_per_m_K": {"a": 6.4, "b": 5.7, "c": 7.5}, "isotopically_pure_conductivity_W_per_m_K": 6.6, "conductivity_in_100_nm_grains_W_per_m_K": 4.0, "conductivity_by_axis_within_one_100_nm_grain_W_per_m_K": {"a": 4.2, "b": 3.7, "c": 4.2}, "frequency_below_which_heat_is_carried_in_100_nm_grains_cm-1": {"50%": 79, "90%": 317}, "percent_of_heat_by_the_lowest_three_branches_in_100_nm_grains": 58, "lattice_thermal_diffusivity_mm2_per_s": 2.2, "isochoric_heat_capacity_MJ_per_m3_K": 2.96, "heat_carriers": {"median_free_path_nm": 62, "median_speed_km_per_s": 3.2, "median_lifetime_ps": 18, "percent_of_heat_capacity_that_carries_half_the_heat": 0.41}, "frequency_below_which_heat_is_carried_cm-1": {"50%": 61, "90%": 276}, "percent_of_heat_by_frequency_cm-1": {"0 to 50": 38, "50 to 100": 38, "100 to 150": 6, "150 to 200": 1, "200 to 250": 5, "250 to 300": 6, "300 to 350": 2, "350 to 400": 1, "over 400": 4}, "percent_of_heat_by_branch": {"1": 24, "2": 27, "3": 23, "4": 2, "5": 2, "6": 1, "7 to 60": 21}, "modes_that_carry_the_most_heat": [{"branch": 3, "at": "q = (0, 0, 1/9)", "equivalent_wavevectors": 2, "frequency_cm-1": 45, "speed_km_per_s": 6.3, "lifetime_ps": 72, "percent_of_heat": 7.1}, {"branch": 3, "at": "q = (1/9, 0, 1/9)", "equivalent_wavevectors": 4, "frequency_cm-1": 65, "speed_km_per_s": 5.9, "lifetime_ps": 24, "percent_of_heat": 3.8}, {"branch": 3, "at": "q = (0, 1/5, 1/9)", "equivalent_wavevectors": 4, "frequency_cm-1": 73, "speed_km_per_s": 5.7, "lifetime_ps": 18, "percent_of_heat": 3.0}, {"branch": 3, "at": "q = (0, 1/5, 0)", "equivalent_wavevectors": 2, "frequency_cm-1": 59, "speed_km_per_s": 5.8, "lifetime_ps": 23, "percent_of_heat": 2.7}, {"branch": 2, "at": "q = (0, 0, 1/9)", "equivalent_wavevectors": 2, "frequency_cm-1": 29, "speed_km_per_s": 4.0, "lifetime_ps": 67, "percent_of_heat": 2.6}, {"branch": 1, "at": "q = (1/9, 0, 0)", "equivalent_wavevectors": 2, "frequency_cm-1": 25, "speed_km_per_s": 3.6, "lifetime_ps": 79, "percent_of_heat": 2.6}, {"branch": 2, "at": "q = (1/9, 1/5, 1/9)", "equivalent_wavevectors": 8, "frequency_cm-1": 51, "speed_km_per_s": 3.4, "lifetime_ps": 24, "percent_of_heat": 2.5}, {"branch": 2, "at": "q = (1/9, 0, 0)", "equivalent_wavevectors": 2, "frequency_cm-1": 29, "speed_km_per_s": 4.0, "lifetime_ps": 63, "percent_of_heat": 2.5}], "heat_capacity_weighted_anharmonic_linewidth_percent_of_frequency": 2.1, "cubic_forces_at_classical_thermal_displacements_percent_of_harmonic": 15, "four_phonon_percent_of_heat_carrying_phonons_scattering": 7, "tunnelling_percent_of_conductivity": 6}, "ground_state": {"method": "r²SCAN+U", "program": "our DFT code", "energy_above_hull_meV_per_atom": 7, "magnetic_order_without_4f_moments": "none"}, "notes_on_the_results": {"notes": ["The conductivity would be 8% higher without four-phonon scattering, and unchanged in the relaxation-time approximation.", "Our own correction for the longest sound waves, which phono3py's mesh samples poorly, gives 17% of the conductivity.", "The grains' walls are taken to scatter every phonon. The conductivity in grains includes 0.40 W/(m K) of tunnelling, which was calculated again with the walls' scattering added to the modes' widths. The values by axis within one grain include tunnelling.", "Tunnelling isn't calculated again for the mean values without four-phonon scattering and with one isotope of each element, but is held at 0.39 W/(m K).", "By the fitted force constants, the lowest optical mode at Γ is 85 cm⁻¹, moving the atoms mostly along a, with 89% of its kinetic energy on Nd and 11% on O (11% on O2); and the lowest mode of the waves that double the cell, at q = (0, 1/2, 0), is 64 cm⁻¹, moving the atoms mostly along a, with 76% of its kinetic energy on Nd and 14% on O (12% on O2). A mode can be low because its atoms are heavy, so these shares needn't show which atom is held most loosely.", "A separate calculation of its harmonic spectrum, by frozen waves, found no imaginary mode at its own wavevectors.", "The remaining notes are on the crystal's structure and ground state.", "The crystal lies 7 meV per atom above another structure of this formula, one built by analogy with a form of LaCoO₃, in space group R-3c."]}, "run_times": {"this_property": ["Drawing of randomly displaced supercells: 1 s on 4 vCPUs (AMD EPYC).", "Our DFT code, r²SCAN+U single point, 74 runs: from 13 s (60 atoms, 12 k-points) to 61 s (100 atoms, 18 k-points) on 16 vCPUs (AMD EPYC), summing to 31 min.", "Our DFT code, r²SCAN+U DFPT permittivity and Born charges with their ground state (20 atoms, 72 k-points, 288-point k-mesh for the field's response in a reduced basis): 3.5 min on 16 vCPUs (AMD EPYC).", "phono3py and FourPhonon, phonon Boltzmann transport with three-phonon scattering and randomly sampled four-phonon processes, after a fit of force constants to given forces (20 atoms, 405 three-phonon q-points): 5.5 min on 16 vCPUs (AMD EPYC).", "Together these used 11 vCPU-hours."]}}